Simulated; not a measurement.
{"formula": "Cs3AgMn2Cl9", "space_group": "P-3m1", "property": "magnetic ordering temperature, exchange couplings and magnons", "method": {"name": "r²SCAN linear response, with a classical Monte Carlo", "program": "The DFT code and UppASD 6.0.2"}, "notes": ["The spins are turned slightly, with all the electrons free to relax, and the energy is mapped on E = −Σ J e·e over pairs of unit vectors, so a positive J favours parallel spins.", "The response leaves out the U with which the crystal was relaxed.", "The Curie–Weiss temperature is much rougher than an ordering temperature, and can have the wrong sign where couplings compete.", "A coupling's neighbours are the number of such pairs that an atom of its first site has, on average.", "The remaining notes are on the crystal's structure and ground state.", "r²SCAN+U+rVV10 can choose the wrong magnetic order, or give one to a crystal that really has none."], "caution": "Some of these results are doubtful; see the notes after them.", "values": {"curie_temperature_K": 323, "mean_field_temperature_K": 404, "curie_weiss_temperature_K": 404, "model_keeps_the_order": true, "magnon_bandwidth_meV": 70, "spin_wave_stiffness_meV_Å2": 348, "exchange_stiffness_pJ_per_m": 3.2, "mean_spins_with_what_they_induce_μB": {"Mn": 4.5}, "chief_couplings": [{"pair": "Mn–Mn", "distance_Å": 5.09, "neighbours": 3, "J_meV": 14.4}, {"pair": "Mn–Mn", "distance_Å": 7.19, "neighbours": 3, "J_meV": 7.3}, {"pair": "Mn–Mn", "distance_Å": 7.19, "neighbours": 6, "J_meV": 4.3}, {"pair": "Mn–Mn", "distance_Å": 10.17, "neighbours": 3, "J_meV": 5.2}, {"pair": "Mn–Mn", "distance_Å": 11.37, "neighbours": 6, "J_meV": -0.43}, {"pair": "Mn–Mn", "distance_Å": 11.37, "neighbours": 12, "J_meV": -0.04}]}, "structure": {"cell": {"a": 7.185, "c": 8.819}, "sites": [["Cs", "1a", 0, 0, 0], ["Cs", "2d", "1/3", "2/3", 0.3378], ["Ag", "1b", 0, 0, 0.5], ["Mn", "2d", "1/3", "2/3", 0.8333], ["Cl", "3e", 0.5, 0, 0], ["Cl", "6i", 0.1713, 0.8287, 0.675]], "relaxed_in": "r²SCAN+U+rVV10 (U = 1.7 eV on Mn)", "starting_structure": "a calculated one from the Alexandria database"}, "ground_state": {"method": "r²SCAN+U+rVV10", "program": "dft", "energy_above_hull_meV_per_atom": 4, "magnetic_order": "ferromagnetic"}, "notes_on_the_results": {"notes": ["An oxide or a halide without a gap is often a false metal, whose couplings can be far from the real crystal's.", "In this calculation it is a metal. The moment on Ag (0.11 μB) counts as induced, and not as a spin. Induced moments are by Hirshfeld's partitioning.", "All of one atom's couplings add up to: Mn +104 meV. The model fades them out between 12 and 24 Å, and each sum is of the faded ones, though the chief couplings are given whole.", "In the model this order is stable against every small turn, so no spiral, canting or other order lies lower.", "The magnons are from linear spin-wave theory without anisotropy. The higher magnons would be broadened by the electrons' spin flips.", "The response is on a k-mesh of 288 points, with a smearing of 0.1 eV.", "A metal's distant couplings converge slowly. In our test on 142 metals of up to 16 atoms, by the force theorem, a k-mesh 1.5 times as fine, with the couplings faded out by 36 Å, changed the mean-field temperature by a median 1%. It changed those stiffnesses and magnon speeds that we would give as values by a median 3%, and one in ten by over 14%, and it reversed the order's stability against small turns in 9 of the metals.", "The remaining notes are on the crystal's structure and ground state.", "The Mn ions lie on a symmetry axis and, by a rough count from the net moment, may have their d level partly filled, and no run started from a Jahn–Teller distortion that alternates from ion to ion. So r²SCAN+U+rVV10 could have missed a gap that needs such a distortion, or an order of the orbitals or charges.", "The ground state's Fermi level lies about 0.5 eV below a gap of about 2.6 eV, with 1 hole between them for every 15 atoms.", "The crystal comes out as a metal with its U, which suits insulators: a U favours moments, and an order of charges or orbitals that would open a gap can be missed."]}, "run_times": {"this_property": ["r²SCAN single point (15 atoms, 36 k-points, spin-polarised, light settings): 26 s on 4 vCPUs (Intel Xeon).", "r²SCAN single point with exchange couplings (15 atoms, 288 k-points, spin-polarised): 6.9 min on 4 vCPUs (Intel Xeon).", "UppASD, classical Heisenberg Monte Carlo temperature scan with the model's ground state and spin waves (2 spins and 304 couplings per cell, supercells of some thousands of spins): 2.7 min on 2 vCPUs (AMD EPYC).", "Together these used 35 vCPU-minutes."]}}